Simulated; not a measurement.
{"formula": "CaY2Po4", "space_group": "P2/m", "property": "a calculation that gave no result", "of": {"calculation": "an absorption spectrum with spin–orbit coupling", "settings": {"gap": "HSE06", "wavelength": 589, "thickness": 500}}, "method": {"name": "an absorption spectrum with spin–orbit coupling, for the crystal as relaxed in r²SCAN+rVV10", "program": "dft"}, "notes": ["The remaining notes are on the crystal's structure and ground state.", "Nearly all the compounds of Po from which the hull is built are copies of like elements' compounds, so a missing competing phase is likelier than usual.", "The ground state's two gaps alone don't show whether spin–orbit coupling has inverted the bands.", "Without spin–orbit coupling, the gap in r²SCAN+rVV10 of a compound of Pb, Bi or Po can be far wider than the real one, as it is in PbTe and Bi₂Te₃.", "With spin–orbit coupling a gap in r²SCAN+rVV10 is usually too narrow, unless the bands are inverted, so it needn't be nearer the real one than the gap without."], "structure": {"cell": {"a": 7.663, "b": 4.473, "c": 7.813, "beta": 108.04}, "sites": [["Ca", "1a", 0, 0, 0], ["Y", "1f", 0, 0.5, 0.5], ["Y", "1g", 0.5, 0, 0.5], ["Po", "2m", 0.2513, 0, 0.7457], ["Po", "2n", 0.2622, 0.5, 0.2487]], "relaxed_in": "r²SCAN+rVV10", "starting_structure": "a guess, made by putting other elements into another crystal's structure, with its cell estimated from like compounds, by learned potentials and a fit to DFT's volumes"}, "ground_state": {"method": "r²SCAN+rVV10", "program": "dft", "energy_above_hull_meV_per_atom": 14, "magnetic_order": "none"}, "notes_on_the_results": {"notes": ["With spin–orbit coupling r²SCAN's bands have no gap, against 0.70 eV without it, and a metal's spectrum with the coupling hasn't been set up here."]}, "run_times": {"this_calculation": ["r²SCAN single point, 2 runs (7 atoms): 11 s (36 k-points) and 28 s (144 k-points) on 4 vCPUs (Intel Xeon).", "r²SCAN single point with band energies (7 atoms, 96 k-points, bands at 162 k-points): 20 s on 16 vCPUs (Intel Xeon).", "r²SCAN single point with band energies (7 atoms, 96 k-points, bands at 5 k-points): 50 s on 4 vCPUs (Intel Xeon).", "r²SCAN+SOC single point with band energies (7 atoms, 54 k-points, with a search for the band edges over many further k-points): 7.1 min on 16 vCPUs (Intel Xeon).", "Together these used 2.1 vCPU-hours."]}}